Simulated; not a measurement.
{"formula": "MnSO4", "space_group": "F-43m", "property": "band gap", "method": {"name": "HSE06, without phonons or spin–orbit coupling", "program": "dft"}, "notes": ["Whether the gap is direct is judged in the zone of the magnetic cell, which is twice as large as the crystal's primitive cell and folds its bands.", "Excitations within a partly filled d shell can absorb light far below this gap.", "The remaining notes are on the crystal's structure and ground state.", "r²SCAN+U can choose the wrong magnetic order, or give one to a crystal that really has none."], "values": {"band_gap_eV": 5.97, "gap_type": "indirect", "least_direct_gap_eV": 6.06, "sizes_of_the_largest_moments_within_atomic_spheres_μB": {"Mn": 4.11}}, "measured": ["Measured on MnSO4 (Cmcm): ordered moment 4.8 μB (for Mn, 4.2 K, neutron powder diffraction).", "Measured on MnSO4 (orthorhombic, Cmcm): ordered moment 4.8 μB (for Mn, 4.2 K).", "Measured on MnSO4 (CrVO4 type): ordered moment 4.8 μB (for Mn, neutron diffraction)."], "structure": {"cell": {"a": 8.04}, "sites": [["Mn", "4a", 0, 0, 0], ["S", "4c", 0.25, 0.25, 0.25], ["O", "16e", 0.1445, 0.1445, 0.1445]], "relaxed_in": "r²SCAN+U (U = 1.7 eV on Mn)", "starting_structure": "a calculated one from the Open Quantum Materials Database"}, "ground_state": {"method": "r²SCAN+U", "program": "dft", "energy_above_hull_meV_per_atom": 104, "band_gap_eV": 5.04, "magnetic_order": "antiferromagnetic"}, "notes_on_the_results": {"notes": ["The remaining notes are on the crystal's structure and ground state.", "The crystal lies 104 meV per atom above another structure of this formula, a measured one (COD 1538523) in space group Cmcm."], "on_the_method": {"known_error": "We have no test on such salts of divalent manganese, and in our tests on ten ionic halides without moments, to which it gave 4 to 6 eV, HSE06 was 1.1 to 2.6 eV narrower than the measured band gap."}}, "run_times": {"this_property": ["HSE06 single point (12 atoms, 32 k-points, spin-polarised): 27 s on 16 vCPUs (Intel Xeon)."]}}